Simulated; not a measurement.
{"material": "amorphous Hf₆₄La₃₆ oxynitride with 28% N", "family": "amorphous high-κ oxides", "design": {"base": "La", "second": "Hf", "second_percent": 64, "third": null, "third_percent": 0, "fourth": null, "fourth_percent": 0, "nitrogen": 28}, "nominal_atomic_percent": {"Hf": 24.65, "La": 13.86, "N": 17.22, "O": 44.27}, "method": "One cell of this glass, which learned potentials quenched from the melt and DFT then relaxed. One cell's values scatter about the glass's. Springs kept the hot anions from pairing. So fast a quench leaves more disorder than a real glass has, and the composition may really crystallise or unmix. VASP then calculated the cells in r²SCAN+rVV10 at one k-point, without spin. A learned potential proposes how the ions follow a strain or a field, and directions in which it slides are pinned. That can leave one cell's modulus a fifth too high. The moduli are Voigt's averages, an upper bound. Neighbours are counted within 1.32 times the cation's usual distance to its three nearest anions, and their means are over the cations. The mean bond length averages each kind of bond's median. The formation energy is from the elements' crystals and molecules, with no correction. The electrons' responses are plain r²SCAN's. The spectrum is of independent electrons on a finer mesh, with the empty bands raised by HSE06's shift. Tauc's line is fitted where α is 30,000 to 200,000 per cm, and no gap is given where it ends well below the cells' lowest transitions. The index is at 633 nm, from ε∞ in a finite field, with that spectrum's dispersion.", "check_against_measurements": {"summary": "Against measurements on dense films and bulk glasses of oxides and oxynitrides, this method's mean error, and its root-mean-square error in a change, were: density 1% low and 5% (45 cases); Young's modulus 18% low and 21% (29 cases); index 1% high and 3% (34 cases); dielectric constant κ 3% low and 37% (76 cases); Tauc gap 13% low and 23% (31 cases, and 1 with no value). Over amorphous materials of all sorts, they were 1% high and 2% for 50 bond lengths, and 1% high and 13% for 53 coordination numbers. No formation energy or thermal conductivity was compared.", "properties": {"density": {"bar": "met", "least_change_taken_as_resolved": "12%"}, "Young's modulus": {"bar": "missed, with an error in a change of 21% (23% among films), against a bar of 11% and 64% for predicting no change", "least_change_taken_as_resolved": "26%"}, "refractive index": {"bar": "missed, with an error in a change of 4.1% among films, against a bar of 3.5% and 19% for predicting no change", "least_change_taken_as_resolved": "7%"}, "dielectric constant κ": {"bar": "missed, with an error in a change of 37% (45% among films), against a bar of 15% and 90% for predicting no change", "least_change_taken_as_resolved": "57%"}, "Tauc gap": {"bar": "missed, with an error in a change of 23%, against a bar of 9% and 39% for predicting no change", "least_change_taken_as_resolved": "26%"}, "mean bond length": {"bar": "missed, with an error in a change of 2.7% among films, against a bar of 2% and 22% for predicting no change", "least_change_taken_as_resolved": "4%"}, "mean coordination number": {"bar": "missed, with an error in a change of 13% (15% among films), against a bar of 10% and 69% for predicting no change", "least_change_taken_as_resolved": "17%"}}}, "known_limit": "In the comparison with measurements, five of nine films with much La or Zr had a calculated κ of 1.6 to 1.8 times the measured one, though two of LaLuO₃ had a third too little. So a rise in κ that comes from adding either may not be real.", "atoms_in_the_cell": {"Hf": 26, "La": 14, "N": 18, "O": 46}, "density_g_per_cm3": 8.371, "youngs_modulus_gpa": 121.373, "mean_coordination": 6.05, "mean_bond_length_angstrom": 2.275, "formation_energy_ev_per_atom": -3.134, "static_dielectric_constant": 23.249, "refractive_index": 2.272, "tauc_gap_ev": 3.768, "bulk_modulus_gpa": 114.543, "shear_modulus_gpa": 45.857, "electronic_dielectric_constant": 4.92, "hse06_gap_between_levels_at_gamma_ev": 4.071, "failures": [], "structure_from_the_learned_potential": {"cubic_cell_side_angstrom": 11.474, "positions_angstrom": {"Hf": [[4.87, 3.197, 3.781], [6.188, 11.33, 8.51], [0.958, 9.897, 3.575], [4.215, 2.238, 9.417], [6.188, 2.231, 1.141], [8.724, 6.625, 11.439], [9.403, 4.667, 8.596], [10.837, 9.584, 6.309], [5.535, 7.924, 9.232], [6.196, 4.618, 9.217], [7.162, 1.524, 4.886], [0.794, 8.917, 0.639], [4.126, 9.155, 5.573], [5.877, 5.497, 0.727], [6.169, 10.298, 0.449], [11.276, 7.845, 9.475], [7.087, 10.018, 5.846], [9.077, 9.697, 10.882], [8.352, 8.192, 7.998], [8.42, 1.533, 9.981], [9.862, 3.119, 0.584], [10.92, 11.31, 9.028], [1.517, 2.511, 3.236], [3.272, 3.814, 0.814], [2.863, 6.286, 10.069], [2.234, 7.301, 7.218]], "La": [[2.81, 0.582, 6.568], [2.98, 6.701, 3.613], [7.502, 8.374, 3.042], [4.178, 11.352, 2.962], [10.724, 6.323, 5.634], [0.924, 3.448, 9.408], [1.239, 0.704, 0.471], [6.198, 5.933, 5.83], [10.552, 1.837, 6.123], [2.801, 4.139, 6.393], [0.292, 5.734, 1.667], [2.89, 9.921, 9.619], [8.447, 4.412, 3.353], [9.477, 0.287, 2.747]], "N": [[0.323, 8.037, 7.477], [2.931, 9.308, 4.007], [9.018, 2.054, 4.381], [11.447, 2.4, 1.745], [5.128, 3.585, 11.17], [1.47, 7.572, 10.727], [2.058, 5.554, 8.383], [6.457, 9.299, 7.815], [3.599, 7.831, 8.802], [9.782, 9.378, 8.873], [8.174, 2.024, 0.692], [6.098, 1.557, 3.131], [3.481, 2.438, 2.295], [9.894, 3.135, 10.074], [4.237, 0.317, 8.62], [10.221, 8.162, 0.177], [8.86, 9.037, 6.177], [7.295, 6.795, 1.402]], "O": [[4.982, 10.966, 5.355], [9.047, 6.385, 7.437], [5.09, 9.446, 10.501], [5.571, 9.515, 2.128], [0.02, 8.505, 4.757], [10.994, 11.016, 4.666], [1.079, 2.624, 5.192], [1.885, 4.515, 2.726], [8.084, 10.071, 1.198], [6.599, 3.514, 5.016], [1.804, 0.42, 3.258], [5.224, 0.516, 0.62], [10.768, 4.017, 7.339], [7.545, 5.146, 10.649], [9.415, 1.004, 8.297], [2.758, 2.342, 10.842], [2.416, 10.198, 0.615], [2.782, 9.633, 6.984], [9.849, 0.146, 10.859], [7.392, 11.008, 10.186], [4.669, 3.838, 8.212], [3.946, 7.164, 5.976], [9.591, 5.025, 1.06], [4.008, 5.704, 1.425], [0.26, 11.269, 7.175], [10.209, 6.125, 9.832], [1.618, 6.088, 5.564], [0.486, 9.936, 10.207], [7.665, 3.922, 8.084], [3.834, 2.24, 5.189], [7.734, 8.089, 10.181], [7.771, 10.947, 4.185], [6.084, 8.452, 4.957], [0.766, 1.113, 9.702], [11.381, 10.421, 1.86], [2.544, 2.421, 8.015], [1.132, 7.914, 2.346], [6.447, 1.821, 9.41], [6.222, 4.087, 2.183], [7.04, 0.453, 6.746], [1.801, 4.797, 11.243], [10.579, 5.335, 3.615], [7.926, 6.289, 4.447], [6.421, 6.401, 8.162], [5.039, 6.214, 10.39], [4.339, 5.002, 4.553]]}}, "structure_relaxed_by_dft": {"cubic_cell_side_angstrom": 11.453, "positions_angstrom": {"Hf": [[4.886, 3.183, 3.744], [6.065, 11.183, 8.569], [0.98, 9.846, 3.609], [4.119, 2.174, 9.248], [6.147, 2.211, 1.102], [8.731, 6.668, 0.023], [9.352, 4.681, 8.624], [10.807, 9.578, 6.339], [5.515, 7.87, 9.219], [6.101, 4.532, 9.351], [7.132, 1.488, 4.894], [0.831, 8.92, 0.678], [4.119, 9.115, 5.554], [5.888, 5.532, 0.783], [6.229, 10.239, 0.348], [11.25, 7.895, 9.497], [7.089, 9.97, 5.871], [9.143, 9.792, 10.903], [8.355, 8.157, 8.038], [8.29, 1.693, 9.821], [9.891, 3.057, 0.558], [10.877, 11.38, 9.016], [1.585, 2.444, 3.245], [3.256, 3.821, 0.811], [2.845, 6.304, 10.056], [2.185, 7.276, 7.17]], "La": [[2.704, 0.576, 6.406], [3.009, 6.681, 3.587], [7.538, 8.404, 3.054], [4.199, 11.246, 2.87], [10.594, 6.316, 5.619], [0.938, 3.468, 9.359], [1.254, 0.697, 0.406], [6.21, 5.961, 5.847], [10.535, 1.882, 6.099], [2.824, 4.17, 6.338], [0.304, 5.693, 1.697], [2.813, 9.92, 9.502], [8.419, 4.425, 3.303], [9.503, 0.295, 2.777]], "N": [[0.279, 8.008, 7.498], [2.961, 9.221, 3.959], [8.98, 2.072, 4.364], [0.029, 2.348, 1.769], [5.138, 3.655, 11.15], [1.471, 7.593, 10.71], [2.057, 5.55, 8.366], [6.49, 9.169, 7.779], [3.58, 7.835, 8.783], [9.78, 9.436, 8.863], [8.096, 2.124, 0.547], [6.109, 1.528, 3.122], [3.514, 2.36, 2.213], [10.035, 3.207, 10.059], [4.106, 0.27, 8.462], [10.225, 8.185, 0.23], [8.858, 8.955, 6.201], [7.368, 6.713, 1.543]], "O": [[4.963, 10.92, 5.309], [8.828, 6.268, 7.38], [5.158, 9.671, 10.179], [5.588, 9.377, 1.975], [0.023, 8.482, 4.797], [10.944, 10.985, 4.667], [1.076, 2.624, 5.187], [1.94, 4.45, 2.705], [8.107, 10.133, 1.222], [6.567, 3.475, 5.047], [1.868, 0.364, 3.433], [5.271, 0.442, 0.632], [10.68, 4.075, 7.304], [7.478, 5.296, 10.661], [9.437, 1.122, 8.237], [2.784, 2.393, 10.776], [2.463, 10.201, 0.65], [2.688, 9.559, 6.9], [9.876, 0.291, 10.836], [7.476, 11.064, 10.141], [4.713, 3.802, 8.111], [3.948, 7.124, 5.98], [9.628, 4.984, 1.011], [4.002, 5.715, 1.473], [0.265, 11.277, 7.161], [10.077, 6.244, 9.751], [1.581, 6.089, 5.545], [0.43, 9.974, 10.27], [7.719, 3.531, 8.604], [3.746, 2.257, 5.082], [7.7, 8.2, 10.283], [7.781, 10.907, 4.212], [6.077, 8.418, 4.928], [0.89, 1.076, 9.619], [11.406, 10.42, 1.898], [2.509, 2.427, 7.892], [1.125, 7.888, 2.371], [6.21, 1.669, 9.441], [6.187, 4.058, 2.177], [6.976, 0.375, 6.798], [1.782, 4.814, 11.224], [10.57, 5.275, 3.62], [8.007, 6.274, 4.496], [6.332, 6.263, 8.21], [4.982, 6.278, 10.469], [4.386, 4.998, 4.521]]}}, "run_times": ["melt and quench on the learned potential PET-MAD-S 1.6, 6 runs (99 to 104 atoms): 4,141 to 6,864 s each on 4 vCPUs (AMD EPYC, Intel Xeon).", "r²SCAN+rVV10 relaxation in VASP, 6 runs (99 to 104 atoms): 652 to 3,000 s each on 16 vCPUs (AMD EPYC, Intel Xeon).", "r²SCAN response to a field in VASP, 4 runs (99 to 104 atoms): 2,577 to 4,307 s each on 16 vCPUs (AMD EPYC, Intel Xeon).", "r²SCAN+rVV10 force constants in VASP, 4 runs (99 to 104 atoms): 826 to 1,450 s each on 16 vCPUs (AMD EPYC).", "r²SCAN+rVV10 elastic constants in VASP, 6 runs (99 to 104 atoms): 1,411 to 3,873 s each on 16 vCPUs (AMD EPYC, Intel Xeon).", "HSE06 levels in VASP, 4 runs (99 to 104 atoms): 346 to 534 s each on 16 vCPUs (AMD EPYC, Intel Xeon).", "r²SCAN optical spectrum in VASP, 4 runs (99 to 104 atoms): 839 to 1,991 s each on 16 vCPUs (AMD EPYC, Intel Xeon)."]}